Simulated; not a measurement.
{"formula": "Cr3Ge", "space_group": "Pm-3n", "property": "surface energy and work function", "of": {"face": "(1 1 0)", "terminations": ["Ge, with Cr at 0.83 Å beneath it as cut", "Cr, with Cr at 0.82 Å and Cr at 1.63 Å beneath it as cut"]}, "method": {"name": "r²SCAN on a slab", "program": "dft", "known_error": "In our r²SCAN tests on four faces of Fe and Ni, work functions were 0.25 to 1.0 eV too low, and Fe's mean surface energy matched measurement; other magnets' are untested."}, "notes": ["The slab was started in the crystal's magnetic order, and no other was tried at the face.", "The surface stress is rough: in our test on one face of a metal, it went from 0.8 to 1.9 N/m with the mesh and the thickness.", "The moments are sizes, for each element's outermost atoms, however deep those lie. Each is within a sphere whose radius is about 0.4 of its atom's shortest bond, so a change in that bond at the face changes the value by that alone.", "The cut breaks 38.7 Cr–Ge (2.60 to 2.63 Å) and 32.2 Cr–Cr (2.34 to 2.88 Å) bonds per nm², for the two new faces together.", "The slab's two sides differ, so its energy and stress are their means, and any pair of numbers is in the order of the terminations.", "The slab is bare and stoichiometric. A learned potential (PET-OMat) chose its cut and starting positions, from which r²SCAN relaxed it, with its middle held. A reconstruction may have been missed, and no other thickness was tried.", "The remaining notes are on the crystal's structure and ground state.", "r²SCAN puts the magnetic metals Cr, Fe and Co too low in energy beside many of their compounds, so one that has been made can seem unstable, most of all where that element is among its competing phases.", "r²SCAN can give a metal moments that are too large, or that the real one lacks, and can choose the wrong order."], "caution": "The crystal's structure or ground state is in some doubt; see the notes after the results.", "structure": {"cell": {"a": 4.676}, "sites": [["Cr", "6c", 0.25, 0, 0.5], ["Ge", "2a", 0, 0, 0]], "relaxed_in": "r²SCAN", "starting_structure": "a calculated one from the Materials Project", "slab": {"atoms": 32, "thickness_A": 13.2, "surface_cell": {"a": 4.68, "b": 6.64, "gamma": 90.6}}}, "values": {"mean_surface_energy_J_per_m2": 1.71, "work_function_eV": [4.88, 3.99], "mean_tensile_surface_stress_averaged_over_directions_N_per_m": -0.7, "outer_atoms_move_out_from_slab_middle_A": [{"Ge": -0.03}, {"Cr": 0.22}], "moment_within_spheres_of_topmost_atoms_μB": [{"Cr": 3.01}, {"Cr": 3.52}], "their_moment_within_spheres_in_the_crystal_μB": [{"Cr": 2.05}, {"Cr": 2.05}]}, "ground_state": {"method": "r²SCAN", "program": "dft", "energy_above_hull_meV_per_atom": 37, "magnetic_order": "antiferromagnetic"}, "notes_on_the_results": {"notes": ["Another cut of this face gives 1.77 J/m², as the mean of its two sides.", "Another cut of this face gives 1.69 J/m².", "The remaining notes are on the crystal's structure and ground state.", "In its magnetic order, a distortion strains the crystal by up to 0.8% and shifts atoms by up to 0.01 Å, which is averaged out in the structure that is given."]}, "run_times": {"this_property": ["The learned potential PET-OMat, first guess at the structure, which DFT may not use (8 atoms): 8 s on 4 vCPUs (Intel Xeon).", "The learned potential PET-OMat, screening and relaxations of candidate slabs, 3 runs (at most 96 atoms): from 40 s (1 face) to 2.8 min (8 faces) on 16 vCPUs (AMD EPYC), summing to 4.3 min.", "r²SCAN relaxation in a fixed cell, 6 runs (spin-polarised, cell with vacuum): from 9.3 min (24 atoms, 64 k-points, 7 steps) to 2.0 h (48 atoms, 36 k-points, 9 steps) on 16 vCPUs, summing to 6.0 h.", "r²SCAN single point, 10 runs (spin-polarised): from 3.5 min (8 atoms, 2,016 k-points) to 36 min (32 atoms, 108 k-points, cell with vacuum) on 16 vCPUs, summing to 2.3 h.", "r²SCAN single point (64 atoms, 60 k-points, spin-polarised, cell with vacuum): 38 min on 32 vCPUs (AMD EPYC).", "Together these used 153 vCPU-hours.", "These runs were for 6 cuts of its faces together."]}}